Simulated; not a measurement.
{"formula": "TaIrAu", "space_group": "Imm2", "property": "optical response and colour of a metal", "method": {"name": "r²SCAN", "program": "dft", "known_error": "In our tests on 21 metals, its reflectance near 633 nm missed the measured one by 4 percentage points in the median, but by 19 to 28 in copper, TiN and AuAl₂, and in an earlier test by 38 in VN."}, "notes": ["The spectrum is that of independent particles, without local fields or spin–orbit coupling. The free electrons' damping isn't calculated, but taken as 0.1 eV. The transitions between bands are smeared by 0.1 eV, and their lifetimes, which would smooth peaks and dips, are left out.", "A reflectance is a flat surface's at normal incidence, and the colour is that of its mirror reflection in daylight. They and ε are means over polarisations. The film is free-standing and has that mean ε, and the sunlight is AM1.5G. The sphere is far smaller than the wavelength, and a value for a range is a mean over photon energy. The dip is the lowest clear local minimum from 390 to 750 nm, and its place is only rough.", "r²SCAN puts the filled d bands of Au too high, so any transitions from them begin too low, in a true metal by some tenths of an eV.", "The lowest plasmon is taken as the first energy at which ε₁ rises through zero with an ε₂ under 2, or under 5 if that zero is sharp. The strongest peak of energy loss can lie far higher. Over 8 eV ε₁ often grazes zero, so the plasmon can be many eV wide, and another zero could have counted. Its energy hasn't been tested against measurement."], "values": {"unscreened_plasma_energy_of_free_electrons_eV": 4.6, "least_unscreened_plasma_energy_over_polarisations_eV": 2.65, "polarisation_of_plasmon_and_onset": "along a", "lowest_plasmon_eV": 14.03, "interband_onset_eV": 0.41, "reflectance_percent": {"450 nm": 56, "550 nm": 51, "633 nm": 48, "650 nm": 47}, "permittivity_at_633_nm": {"ε1": 17, "ε2": 17}, "dip_in_reflectance": {"wavelength_nm": 660, "reflectance_percent": 47}, "interband_ε2": {"0.5 eV": 6.2, "0.75 eV": 18, "1 eV": 19, "1.25 eV": 19, "1.5 eV": 21, "2 eV": 18, "3 eV": 27, "5 eV": 14}, "colour_CIELAB": {"L*": 77, "a*": 0, "b*": -4, "C*": 5}, "sunlight_absorbed_by_an_opaque_piece_percent": 47, "daylight_through_a_10_nm_film_percent": 19, "width_of_hyperbolic_range_eV": 0.18, "absorption_of_a_small_sphere_in_water_um2_per_um3": {"400 to 700 nm": 7.5, "700 to 1350 nm": 4.5}, "mean_interband_ε2_from_800_to_2500_nm": 18}, "structure": {"cell": {"a": 2.951, "b": 3.821, "c": 8.625}, "sites": [["Ta", "2a", 0, 0, 0], ["Ir", "2a", 0, 0, 0.3494], ["Au", "2a", 0, 0, 0.6745]], "relaxed_in": "r²SCAN", "starting_structure": "a calculated one from the Alexandria database"}, "ground_state": {"method": "r²SCAN", "program": "dft", "energy_above_hull_meV_per_atom": 64, "magnetic_order": "none"}, "notes_on_the_results": {"notes": ["The free electrons' plasma energy is 4.60 eV (5.8 along a, 4.8 along b and 2.7 along c). The plasmon is given for light polarised along a, where the crystal conducts best. That polarisation's ε₁ first rises through zero at 1.04 eV, but with an ε₂ of 18 that is too damped to count as a plasmon. The lowest zero that is sharp, or has little loss, is the plasmon at 14.03 eV.", "Up to 8 eV, the mean ε₂ of the transitions between bands has local peaks of 21 at 1.4 eV and 31 at 2.8 eV. For light polarised along a, the ε₂ of the transitions between bands first reaches 1 at 0.41 eV. A clear window, in which it stays under 1 just above the plasmon, is looked for only where the plasmon lies under 5 eV.", "The absorption of a small sphere of it in water has no strong, clear peak between 0.5 and 5 eV, but rises to 38 μm² per μm³ by 5 eV. The sphere's plasmon needs ε₁ near −3.5 and a small ε₂.", "From 0.54 eV to 0.72 eV the crystal is hyperbolic: ε₁ is negative for one polarisation and positive for another, and in both larger in size than ε₂. The loss matters least at 0.63 eV, where ε is −46 + 19i along a, −12 + 17i along b and 26 + 21i along c. Its lower end is set by the positive ε₁, and just beyond it ε is 18 + 18i along c. Its upper end is set by the positive ε₁, and just beyond it ε is 28 + 28i along c."]}, "run_times": {"this_property": ["r²SCAN single point with independent-particle optics (3 atoms, 1,125 k-points, 52 bands, k·p interpolation between the k-points): 68 s on 4 vCPUs (Intel Xeon)."]}}